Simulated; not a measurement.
{"formula": "Ba2BiInSe5", "space_group": "Cmc2_1", "property": "Raman spectrum", "method": {"name": "harmonic modes at Γ, from force constants by displacements in r²SCAN+rVV10, and Born charges and Raman tensors by perturbation theory in r²SCAN, with Placzek's formula for a powder's areas at 532 nm and 300 K, off resonance", "program": "The DFT code, with our own scripts for the modes, their symmetries and their areas", "known_error": "In our tests on 40 insulators, half of 110 measured Raman lines were met within 1.4%, and nine in ten within 7%; the line of largest area was the one that is measured strongest in 8 of 10 crystals (whose spectra we took from memory), and no efficiency was set against a measured one."}, "notes": ["Strongest means of largest area. Widths aren't calculated, and a narrow line may stand taller.", "Only a few kinds of bond are examined in naming a mode's motion, so it may also stretch others.", "Polar modes are given at their transverse frequencies, with only the Raman area that is scattered within about 15 cm⁻¹ of those. Their longitudinal and oblique waves scatter at other frequencies, and are left out of the lines, the total and the shares.", "The vibrations are calculated without spin–orbit coupling, which can shift them with such heavy atoms.", "Stability away from Γ wasn't calculated."], "caution": "Some of these results are doubtful; see the notes after them.", "values": {"lines_allowed_by_symmetry": 51, "strongest_line_cm-1": 173, "strongest_line_percent_of_area": 18, "strongest_line_efficiency_1e-9_per_cm_per_sr": 1900, "total_efficiency_1e-9_per_cm_per_sr": 11000, "lines": [{"frequency_cm-1": 31, "symmetry": "A1", "area_percent_of_strongest": null, "kinetic_energy_and_motion": "Se 44%, Bi 29%"}, {"frequency_cm-1": 36, "symmetry": "A2", "area_percent_of_strongest": null, "kinetic_energy_and_motion": "Bi 76%"}, {"frequency_cm-1": 42, "symmetry": "A1", "area_percent_of_strongest": null, "kinetic_energy_and_motion": "Ba 50%, Se 31%, In 16%"}, {"frequency_cm-1": 42, "symmetry": "B2", "area_percent_of_strongest": null, "kinetic_energy_and_motion": "Bi 36%, Ba 35%, Se 27%"}, {"frequency_cm-1": 48, "symmetry": "B1", "area_percent_of_strongest": null, "kinetic_energy_and_motion": "Bi 75%"}, {"frequency_cm-1": 54, "symmetry": "A2", "area_percent_of_strongest": 5, "kinetic_energy_and_motion": "Ba 37%, Se 30%, In 29%"}, {"frequency_cm-1": 55, "symmetry": "A1", "area_percent_of_strongest": 3, "kinetic_energy_and_motion": "Se 38%, In 26%, Ba 20%"}, {"frequency_cm-1": 56, "symmetry": "B1", "area_percent_of_strongest": 19, "kinetic_energy_and_motion": "In 47%, Se 34%, Ba 19%"}, {"frequency_cm-1": 56, "symmetry": "B2", "area_percent_of_strongest": 16, "kinetic_energy_and_motion": "Se 52%, In 32%"}, {"frequency_cm-1": 58, "symmetry": "A2", "area_percent_of_strongest": 4, "kinetic_energy_and_motion": "Ba 44%, Se 35%"}, {"frequency_cm-1": 60, "symmetry": "B2", "area_percent_of_strongest": "<1", "kinetic_energy_and_motion": "Ba 55%, Se 24%, Bi 19%"}, {"frequency_cm-1": 61, "symmetry": "A2", "area_percent_of_strongest": 4, "kinetic_energy_and_motion": "Ba 57%, Se 27%"}, {"frequency_cm-1": 65, "symmetry": "A1", "area_percent_of_strongest": 5, "kinetic_energy_and_motion": "Se 51%, Ba 30%, Bi 15%"}, {"frequency_cm-1": 68, "symmetry": "A1", "area_percent_of_strongest": 3, "kinetic_energy_and_motion": "Ba 36%, Bi 28%, Se 23%"}, {"frequency_cm-1": 71, "symmetry": "B2", "area_percent_of_strongest": 6, "kinetic_energy_and_motion": "Se 31%, In 29%, Bi 26%"}, {"frequency_cm-1": 71, "symmetry": "B2", "area_percent_of_strongest": 2, "kinetic_energy_and_motion": "Se 38%, Ba 34%, In 25%"}, {"frequency_cm-1": 72, "symmetry": "B1", "area_percent_of_strongest": 5, "kinetic_energy_and_motion": "Se 86%"}, {"frequency_cm-1": 78, "symmetry": "B1", "area_percent_of_strongest": 1, "kinetic_energy_and_motion": "Ba 91%"}, {"frequency_cm-1": 78, "symmetry": "B2", "area_percent_of_strongest": 2, "kinetic_energy_and_motion": "Ba 47%, Se 31%, Bi 21%"}, {"frequency_cm-1": 85, "symmetry": "A2", "area_percent_of_strongest": 36, "kinetic_energy_and_motion": "Se 87%"}, {"frequency_cm-1": 87, "symmetry": "A1", "area_percent_of_strongest": 28, "kinetic_energy_and_motion": "Se 63%, Ba 25%"}, {"frequency_cm-1": 92, "symmetry": "A1", "area_percent_of_strongest": 8, "kinetic_energy_and_motion": "Ba 70%, Se 17%"}, {"frequency_cm-1": 95, "symmetry": "B2", "area_percent_of_strongest": 2, "kinetic_energy_and_motion": "Se 49%, Ba 41%"}, {"frequency_cm-1": 105, "symmetry": "A1", "area_percent_of_strongest": 5, "kinetic_energy_and_motion": "Ba 56%, Se 33%"}, {"frequency_cm-1": 105, "symmetry": "B1", "area_percent_of_strongest": 7, "kinetic_energy_and_motion": "Se 98%"}, {"frequency_cm-1": 107, "symmetry": "B2", "area_percent_of_strongest": "<1", "kinetic_energy_and_motion": "Ba 51%, Se 41%"}, {"frequency_cm-1": 114, "symmetry": "A2", "area_percent_of_strongest": 9, "kinetic_energy_and_motion": "Se 75%, Ba 25%"}, {"frequency_cm-1": 115, "symmetry": "B2", "area_percent_of_strongest": 3, "kinetic_energy_and_motion": "Se 73%, Ba 25%"}, {"frequency_cm-1": 116, "symmetry": "A1", "area_percent_of_strongest": 17, "kinetic_energy_and_motion": "Se 68%, Ba 18%"}, {"frequency_cm-1": 117, "symmetry": "A2", "area_percent_of_strongest": "<1", "kinetic_energy_and_motion": "Se 77%, Ba 23%"}, {"frequency_cm-1": 121, "symmetry": "B2", "area_percent_of_strongest": 6, "kinetic_energy_and_motion": "Se 71%, Ba 16%"}, {"frequency_cm-1": 123, "symmetry": "B1", "area_percent_of_strongest": 5, "kinetic_energy_and_motion": "Se 66%, Ba 34%"}, {"frequency_cm-1": 125, "symmetry": "A1", "area_percent_of_strongest": 3, "kinetic_energy_and_motion": "Se 56%, Bi 24%, Ba 19%"}, {"frequency_cm-1": 132, "symmetry": "A1", "area_percent_of_strongest": 4, "kinetic_energy_and_motion": "Se 74%, Ba 25%"}, {"frequency_cm-1": 137, "symmetry": "A2", "area_percent_of_strongest": "<1", "kinetic_energy_and_motion": "Se 92%"}, {"frequency_cm-1": 137, "symmetry": "B2", "area_percent_of_strongest": 9, "kinetic_energy_and_motion": "Se 74%, Ba 23%"}, {"frequency_cm-1": 138, "symmetry": "B1", "area_percent_of_strongest": 18, "kinetic_energy_and_motion": "Se 95%"}, {"frequency_cm-1": 145, "symmetry": "A1", "area_percent_of_strongest": 22, "kinetic_energy_and_motion": "Se 90%"}, {"frequency_cm-1": 149, "symmetry": "B2", "area_percent_of_strongest": 6, "kinetic_energy_and_motion": "Se 74%"}, {"frequency_cm-1": 153, "symmetry": "A1", "area_percent_of_strongest": 25, "kinetic_energy_and_motion": "Se 87%"}, {"frequency_cm-1": 160, "symmetry": "B2", "area_percent_of_strongest": 3, "kinetic_energy_and_motion": "Se 85%"}, {"frequency_cm-1": 166, "symmetry": "B2", "area_percent_of_strongest": 9, "kinetic_energy_and_motion": "Se 94%"}, {"frequency_cm-1": 169, "symmetry": "A1", "area_percent_of_strongest": 99, "kinetic_energy_and_motion": "Se 91%"}, {"frequency_cm-1": 173, "symmetry": "A1", "area_percent_of_strongest": 100, "kinetic_energy_and_motion": "Se 81%, Bi 15%"}, {"frequency_cm-1": 175, "symmetry": "B2", "area_percent_of_strongest": 6, "kinetic_energy_and_motion": "Se 81%, Bi 17%"}, {"frequency_cm-1": 185, "symmetry": "A1", "area_percent_of_strongest": 4, "kinetic_energy_and_motion": "Se 62%, In 33%; stretches In–Se"}, {"frequency_cm-1": 185, "symmetry": "B2", "area_percent_of_strongest": 6, "kinetic_energy_and_motion": "Se 63%, In 25%; stretches In–Se"}, {"frequency_cm-1": 190, "symmetry": "B1", "area_percent_of_strongest": 8, "kinetic_energy_and_motion": "Se 64%, In 36%; stretches In–Se"}, {"frequency_cm-1": 190, "symmetry": "A2", "area_percent_of_strongest": "<1", "kinetic_energy_and_motion": "Se 65%, In 35%; stretches In–Se"}, {"frequency_cm-1": 224, "symmetry": "A1", "area_percent_of_strongest": 27, "kinetic_energy_and_motion": "Se 50%, In 49%; stretches In–Se"}, {"frequency_cm-1": 237, "symmetry": "B2", "area_percent_of_strongest": 4, "kinetic_energy_and_motion": "Se 52%, In 47%; stretches In–Se"}], "optical_modes_by_where_symmetry_allows_them": {"Raman": "9A2", "Raman and infrared": "17A1 + 8B1 + 17B2"}, "mean_electronic_permittivity": 7.35}, "structure": {"cell": {"a": 4.325, "b": 19.093, "c": 13.23}, "sites": [["Ba", "4a", 0, 0.1134, 0], ["Ba", "4a", 0, 0.129, 0.3735], ["Bi", "4a", 0, 0.2163, 0.6632], ["In", "4a", 0, 0.442, 0.2438], ["Se", "4a", 0, 0.045, 0.6322], ["Se", "4a", 0, 0.2847, 0.0177], ["Se", "4a", 0, 0.3125, 0.32], ["Se", "4a", 0, 0.3585, 0.6843], ["Se", "4a", 0, 0.4957, 0.914]], "relaxed_in": "r²SCAN+rVV10", "starting_structure": "a measured one from the Crystallography Open Database"}, "ground_state": {"method": "r²SCAN+rVV10", "program": "dft", "energy_above_hull_meV_per_atom": 0, "magnetic_order": "none"}, "notes_on_the_results": {"notes": ["Its lines under 50 cm⁻¹ aren't counted among the strongest, in the shares or in the efficiencies. They lie close to the laser's own line, and their areas go nearly as the inverse square of an unsure frequency. As calculated, and in percent of the strongest line above 50 cm⁻¹, those areas are under 1 at 31, 24 at 36, 10 at 42, under 1 at 42 and 3 at 48 cm⁻¹.", "The line at 169 cm⁻¹ is 99% as strong as the strongest, so a small error could make them change places.", "In the vibration at 173 cm⁻¹, with the largest move of an atom taken as 0.1 Å, the first-order changes of length include −0.02 to +0.06 Å for In–Se (2.55 to 2.67 Å long, and changing most at 2.67), +0.02 to +0.13 Å for Bi–Se (2.73 to 3.05 Å long, and changing most at 2.73) and −0.04 to +0.01 Å for Ba–Se (3.26 to 3.78 Å long, and changing most at 3.57).", "For the three strongest lines above 50 cm⁻¹, the sites with at least 15% of the kinetic energy are: Se4 (55%) and Bi (15%) in the A1 line at 173 cm⁻¹; Se1 (39%), Se3 (34%) and Se5 (16%) in the A1 line at 169 cm⁻¹; Se3 (68%) in the A2 line at 85 cm⁻¹. An element's sites are numbered in the structure's order.", "With a least direct gap of only 1.66 eV in r²SCAN+rVV10, the Raman strengths are rough, and in our test a gap of 1.2 eV gave ZnO the wrong strongest line. They grow fast as a gap narrows, so any error in the gap shows in them, and a laser of 2.33 eV that is near the real gap, or above it, gives other strengths, by resonance.", "The remaining notes are on the crystal's structure and ground state.", "Spin–orbit coupling narrows the gap in r²SCAN+rVV10 little, if at all. In our tests on such compounds of Pb, Bi or Po, that gap was typically 20 to 30% narrower than HSE06's, which may itself be too wide."]}, "run_times": {"this_property": ["r²SCAN+rVV10 finite-difference Γ-point phonons with their ground state (18 atoms, 40 k-points): 3.3 min on 16 vCPUs (AMD EPYC).", "r²SCAN DFPT permittivity and Born charges with their ground state (18 atoms, 40 k-points, further k-points of its own for the field's response): 96 s on 16 vCPUs (AMD EPYC).", "r²SCAN DFPT Raman tensors and χ⁽²⁾ with their ground state (18 atoms, 20 k-points, 160-point k-mesh for the density and further k-points of its own for the field's response): 33 min on 16 vCPUs (Intel Xeon).", "Together these used 10 vCPU-hours."]}}